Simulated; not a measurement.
{"formula": "BaSn3", "space_group": "R-3m", "property": "plasma frequency and Fermi velocity", "method": {"name": "r²SCAN", "program": "The DFT code and BoltzTraP2 26.3.1", "known_error": "In our tests on 28 metals, its plasma frequencies missed the measured ones by 13% in the median and were mostly too high, most of all in the magnets Fe and FeSn, at 1.7 and 2.6 times the measured."}, "notes": ["BoltzTraP2 interpolated the bands from 2480 irreducible k-points. The sums over the Fermi surface are at 300 K, without spin–orbit coupling. The plasma frequency is Drude's, unscreened. All electrons are taken to have one mean free path λ, which isn't calculated. Correlations that make electrons heavier are left out.", "The remaining notes are on the crystal's structure and ground state.", "r²SCAN puts grey tin, the reference for Sn, about 0.1 eV per atom too far below white tin, the metal (against the real difference in Mehl et al., arXiv:2010.07168). So a metal's formation energy can be about 0.1 eV too high for each Sn atom, as our fit to measured intermetallics also finds, with a wide scatter. That changes its energy above the hull only where elemental Sn is a competing phase."], "structure": {"cell": {"a": 7.323, "c": 33.354}, "sites": [["Ba", "6c", 0, 0, 0.1319], ["Ba", "6c", 0, 0, 0.2882], ["Sn", "18h", 0.135, 0.865, 0.4582], ["Sn", "18h", 0.145, 0.855, 0.0392]], "relaxed_in": "r²SCAN", "starting_structure": "a guess, made by putting other elements into another crystal's structure, and relaxing or resizing it with learned potentials"}, "values": {"plasma_frequency_eV": 3.19, "rms_fermi_velocity_1e5_m_per_s": 5.12, "resistivity_times_mean_free_path_1e-16_ohm_m2": 28.0, "lowest_plasma_frequency_eV": 2.65, "highest_plasma_frequency_eV": 4.05, "resistivity_times_mean_free_path_along_best_axis_1e-16_ohm_m2": 20.5, "resistivity_times_mean_free_path_along_worst_axis_1e-16_ohm_m2": 34.3}, "ground_state": {"method": "r²SCAN", "program": "dft", "energy_above_hull_meV_per_atom": 68, "magnetic_order": "none"}, "notes_on_the_results": {"notes": ["The plasma frequency is 2.65 eV in the ab plane and 4.05 along c, with a root mean square of 3.19. On their own k-mesh, these sums have 0.48 states per eV and atom at the Fermi level.", "The resistivity times λ is 34.3 × 10⁻¹⁶ Ω m² in the ab plane and 20.5 along c, with a harmonic mean of 28.0.", "The remaining notes are on the crystal's structure and ground state.", "Another structure of this formula, a measured one (COD 1508415) in space group P6_3/mmc, lies 41 meV per atom below the crystal."]}, "run_times": {"this_property": ["r²SCAN single point with band energies, 12 runs (16 atoms, 108 k-points): from 26 s (bands at 396 k-points) to 3.0 min (bands at 1,240 k-points) on 16 vCPUs, summing to 15 min.", "BoltzTraP2, band interpolation and Boltzmann transport, 6 runs (16 atoms, 6 bands): from 3 s (28 irreducible k-points) to 36 s (2,480 irreducible k-points) on 4 vCPUs (AMD EPYC), summing to 55 s.", "Together these used 4.0 vCPU-hours."]}}